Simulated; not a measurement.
{"formula": "Li2PaUO6", "space_group": "R-3", "property": "magnetic ordering temperature, exchange couplings and magnons", "method": {"name": "r²SCAN fit to collinear orders' energies, with a classical Monte Carlo", "program": "The DFT code and UppASD 6.0.2", "known_error": "Our tests had too few crystals with such spins to give its error."}, "notes": ["These values belong to the calculated collinear order, which may well not be the real one, and another order would have others.", "The couplings are from the energies of collinear orders, with the relaxed crystal held. 14 runs were made, in cells of up to 40 atoms. The k-meshes have 24 to 49 points.", "The Curie–Weiss temperature is much rougher than an ordering temperature, and can have the wrong sign where couplings compete.", "With the same couplings, quantum spins S would have mean-field and Curie–Weiss temperatures (S + 1)/S times as large as these classical ones.", "The remaining notes are on the crystal's structure and ground state.", "Few compounds of Pa have been made, so a missing competing phase is likelier than usual.", "A partly filled 5f shell has several states in r²SCAN, and a calculation can end in one that is up to 0.1 eV per atom above the lowest, with another gap and another ranking of the magnetic orders.", "The ground state's moments on uranium are the spins alone, without the orbital moments that spin–orbit coupling brings. The real moments on uranium, and their order, may be quite different, or they may vanish.", "r²SCAN puts the filled 5f levels of uranium too high and the empty ones too low, so the real gap may be much wider than r²SCAN's, as it was by 1.5 to 2 eV in our tests of three dioxides.", "With spin–orbit coupling a gap in r²SCAN is usually too narrow, so it needn't be nearer the real one than the gap without.", "r²SCAN can choose the wrong magnetic order, or give one to a crystal that really has none."], "caution": "Some of these results are doubtful; see the notes after them.", "structure": {"cell": {"a": 5.429, "c": 15.277}, "sites": [["Li", "6c", 0, 0, 0.2273], ["Pa", "3a", 0, 0, 0], ["U", "3b", 0, 0, 0.5], ["O", "18f", 0.0045, 0.3554, 0.7533]], "relaxed_in": "r²SCAN", "starting_structure": "a calculated one from the Alexandria database"}, "values": {"curie_temperature_K": null}, "ground_state": {"method": "r²SCAN", "program": "dft", "energy_above_hull_meV_per_atom": 22, "magnetic_order": "ferromagnetic", "kind_of_order_is_decided_in_this_method": false}, "notes_on_the_results": {"notes": ["Because of the f moments of U, none of the figures below is given as a value.", "They are fitted to E = −Σ J e·e over pairs of unit vectors, so a positive J favours parallel spins. There are 4 couplings, out to 9.4 Å, which take in those of longer bonds. Of the couplings, 1 is too small to tell from none, and taken as none. The fit misses the energies by 0.00 meV per spin, where those energies span 0.31 meV per spin. The spins are U 1.0 μB, by the orders' net moments. Spin–orbit coupling is left out, and the functional describes the f moments of U badly, so what follows may be far from the truth. One of the orders lies 0.07 meV per spin below the calculated order.", "The chief couplings in meV, each with the first atom's number of such neighbours: U–U +0.06 (6 at 5.43 Å), 0.00 (6 at 5.98 Å), −0.01 (6 at 8.08 Å).", "All of one atom's couplings add up to: U +0.32 meV.", "Cooled in UppASD, the model ends in another collinear order, 0.07 meV per spin below this order. That gain is 30.9% of the cooled state's energy. In that state the U–U pairs at 5.98 Å that are parallel in this order have a mean cosine of −1.00, and the U–U pairs at 8.08 Å that are parallel in this order have a mean cosine of −1.00.", "In a classical Monte Carlo (UppASD) the cooled state orders at 1.3 K, against 1.8 K in mean field. That state isn't the collinear order that was calculated. The Curie–Weiss temperature is +1.2 K for these classical spins.", "The remaining notes are on the crystal's structure and ground state.", "The magnetic order is undecided, since the lowest states are too close to rank with confidence.", "The gap depends on the order: in r²SCAN and on the same k-points, another state, with opposed spins and no net moment, has a gap that is 0.09 eV wider."]}, "run_times": {"this_property": ["r²SCAN single point, 12 runs (spin-polarised): from 10 s (20 atoms, 48 k-points) to 63 s (40 atoms, 24 k-points) on 16 vCPUs, summing to 4.8 min.", "r²SCAN single point, 2 runs (20 atoms, 49 k-points, spin-polarised): 18 to 21 s each on 4 vCPUs (Intel Xeon).", "UppASD, classical Heisenberg Monte Carlo temperature scan with the model's ground state (1 spin and 9 couplings per cell, supercells of some thousands of spins): 25 s on 16 vCPUs (Intel Xeon).", "Together these used 86 vCPU-minutes."]}}